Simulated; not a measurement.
{"series": "Binding of NO₃⁻, to give M(II) with 2 × nitrate, at a net charge of 0", "what_changes": "the element M", "about": "These values are gathered from the members' own records, and the series may have further members that aren't given here. A pair of members is compared in the methods that have both. The methods disagree on it if two put it in opposite orders, each by more than any stated margin, and it's otherwise too close to tell if one is within that margin. Signs are counted likewise. A percentage is null where the mean size is within the margin. Agreement between methods doesn't show that they're right.", "quantities": [{"quantity": "log₁₀ K of binding, with 12 outer waters", "methods_and_checks": ["Single points in def2-TZVPD and SMD water, with any CCSD(T) in a local approximation (DLPNO) and near its basis limit, on B3LYP-D4's structures and vibrations of the lowest forms that a learned potential proposed, at 25 °C. Any CCSD(T) has ωB97M-V's outer waters. All methods share their arrangements, which scatter by about 6 kJ/mol a solute, so small differences between members may be chance. Against 553 binding constants that were measured, or follow from measured constants, ωB97M-V's values with 12 outer waters were 2.5 powers of ten off on average (50% of their mean size), with a mean error of +1.8. The other methods' average misses were: PBE0-D3(BJ) 3.3, r²SCAN-D4 2.9, CCSD(T) 2.5 (on 131). Between like-charged cases that differ only in the ion or the ligand, the 2741 changes were off by 67% of their measured mean size, and 92% of the 1754 of a power of ten or more had the right sign. Within one oxidation state, the 2708 changes were off by 67% of their measured mean size, and 92% of the 1736 of a power of ten or more had the right sign. The check of ωB97M-V, whose marks were 2 powers of ten, 50% and 85%, was missed."], "members": [{"member": "Mn", "note": "[Mn(NO₃)(H₂O)₅]⁺ + NO₃⁻ ⇌ [Mn(NO₃)₂(H₂O)₄] + H₂O.", "ωB97M-V": 2.1, "PBE0-D3(BJ)": 2.7, "r²SCAN-D4": 3.2}, {"member": "Fe", "note": "[Fe(NO₃)(H₂O)₅]⁺ + NO₃⁻ ⇌ [Fe(NO₃)₂(H₂O)₃] + 2 H₂O.", "ωB97M-V": 2.6, "PBE0-D3(BJ)": 3.5, "r²SCAN-D4": 4.8}, {"member": "Co", "note": "[Co(NO₃)(H₂O)₅]⁺ + NO₃⁻ ⇌ [Co(NO₃)₂(H₂O)₃] + 2 H₂O.", "ωB97M-V": 0.7, "PBE0-D3(BJ)": 2.0, "r²SCAN-D4": 2.3}, {"member": "Ni", "note": "[Ni(NO₃)(H₂O)₅]⁺ + NO₃⁻ ⇌ [Ni(NO₃)₂(H₂O)₄] + H₂O.", "ωB97M-V": 1.9, "PBE0-D3(BJ)": 1.8, "r²SCAN-D4": 2.0}, {"member": "Cu", "note": "[Cu(NO₃)(H₂O)₅]⁺ + NO₃⁻ ⇌ [Cu(NO₃)₂(H₂O)₄] + H₂O.", "ωB97M-V": 0.4, "PBE0-D3(BJ)": 1.5, "r²SCAN-D4": 1.3}, {"member": "Zn", "note": "[Zn(NO₃)(H₂O)₅]⁺ + NO₃⁻ ⇌ [Zn(NO₃)₂(H₂O)₄] + H₂O.", "ωB97M-V": 1.5, "PBE0-D3(BJ)": 2.0, "r²SCAN-D4": 2.2, "CCSD(T)": 1.9}, {"member": "Ru", "note": "[Ru(NO₃)(H₂O)₅]⁺ + NO₃⁻ ⇌ [Ru(NO₃)₂(H₂O)₄] + H₂O.", "ωB97M-V": -1.0, "PBE0-D3(BJ)": 0.6, "r²SCAN-D4": 2.2, "CCSD(T)": 0.1}, {"member": "Pd", "note": "[Pd(NO₃)(H₂O)₃]⁺ + NO₃⁻ ⇌ [Pd(NO₃)₂(H₂O)₂] + H₂O.", "ωB97M-V": 2.0, "PBE0-D3(BJ)": 1.8, "r²SCAN-D4": 3.4, "CCSD(T)": 2.8}, {"member": "Cd", "note": "[Cd(NO₃)(H₂O)₅]⁺ + NO₃⁻ ⇌ [Cd(NO₃)₂(H₂O)₄] + H₂O.", "ωB97M-V": 0.9, "PBE0-D3(BJ)": 1.7, "r²SCAN-D4": 1.3}, {"member": "Sn", "note": "[Sn(NO₃)(H₂O)₃]⁺ + NO₃⁻ ⇌ [Sn(NO₃)₂(H₂O)₂] + H₂O.", "ωB97M-V": -3.5, "PBE0-D3(BJ)": -4.1, "r²SCAN-D4": -4.2}, {"member": "Pt", "note": "[Pt(NO₃)(H₂O)₃]⁺ + NO₃⁻ ⇌ [Pt(NO₃)₂(H₂O)₂] + H₂O.", "ωB97M-V": -2.4, "PBE0-D3(BJ)": -2.1, "r²SCAN-D4": -2.0, "CCSD(T)": -1.4}, {"member": "Hg", "note": "[Hg(NO₃)(H₂O)₅]⁺ + NO₃⁻ ⇌ [Hg(NO₃)₂(H₂O)₄] + H₂O.", "ωB97M-V": -2.2, "PBE0-D3(BJ)": -0.1, "r²SCAN-D4": -1.1, "CCSD(T)": -1.6}, {"member": "Pb", "note": "[Pb(NO₃)(H₂O)₄]⁺ + NO₃⁻ ⇌ [Pb(NO₃)₂(H₂O)₂] + 2 H₂O. Its record lists a doubt.", "ωB97M-V": 1.5, "PBE0-D3(BJ)": 3.4, "r²SCAN-D4": 2.3}], "agreement": {"margin": 0.5, "all methods": {"on_each_member's_sign": {"agree": 10, "disagree": 1, "too_close_to_tell": 2}, "on_each_pair's_order": {"agree": 47, "disagree": 4, "too_close_to_tell": 27}}, "PBE0-D3(BJ) against ωB97M-V": {"on_each_member's_sign": {"agree": 10, "disagree": 1, "too_close_to_tell": 2}, "on_each_pair's_order": {"agree": 54, "disagree": 1, "too_close_to_tell": 23}, "mean_difference": 0.785, "mean_absolute_difference_as_percent_of_the_mean_size": 52.9, "mean_absolute_difference_in_changes_between_members_as_percent_of_their_mean_size": 43.4}, "r²SCAN-D4 against ωB97M-V": {"on_each_member's_sign": {"agree": 11, "disagree": 1, "too_close_to_tell": 1}, "on_each_pair's_order": {"agree": 56, "disagree": 2, "too_close_to_tell": 20}, "mean_difference": 1.02, "mean_absolute_difference_as_percent_of_the_mean_size": 64.3, "mean_absolute_difference_in_changes_between_members_as_percent_of_their_mean_size": 48.9}, "CCSD(T) against ωB97M-V": {"on_each_member's_sign": {"agree": 4, "disagree": 0, "too_close_to_tell": 1}, "on_each_pair's_order": {"agree": 8, "disagree": 0, "too_close_to_tell": 2}, "mean_difference": 0.78, "mean_absolute_difference_as_percent_of_the_mean_size": 42.9, "mean_absolute_difference_in_changes_between_members_as_percent_of_their_mean_size": 14.4}}}, {"quantity": "log₁₀ K of binding, with no outer waters", "methods_and_checks": ["Single points in def2-TZVPD and SMD water, with any CCSD(T) in a local approximation (DLPNO) and near its basis limit, on B3LYP-D4's structures and vibrations of the lowest forms that a learned potential proposed, at 25 °C. Each species' form was chosen by ωB97M-V, allowing for outer waters, and so needn't be its lowest without them, or in another method. Against 553 binding constants that were measured, or follow from measured constants, ωB97M-V's values with no outer waters were 9.3 powers of ten off on average (185% of their mean size), with a mean error of +9.3. The other methods' average misses were: PBE0-D3(BJ) 10.0, r²SCAN-D4 10.1, LC-ωPBE-D3(BJ) 10.4, CCSD(T) 9.1 (on 188). Between like-charged cases that differ only in the ion or the ligand, the 2741 changes were off by 121% of their measured mean size, and 93% of the 1754 of a power of ten or more had the right sign. Within one oxidation state, the 2708 changes were off by 120% of their measured mean size, and 93% of the 1736 of a power of ten or more had the right sign. The check of ωB97M-V, whose marks were 2 powers of ten, 50% and 85%, was missed."], "members": [{"member": "Mn", "note": "[Mn(NO₃)(H₂O)₅]⁺ + NO₃⁻ ⇌ [Mn(NO₃)₂(H₂O)₄] + H₂O.", "ωB97M-V": 1.4, "PBE0-D3(BJ)": 0.2, "r²SCAN-D4": 1.7, "LC-ωPBE-D3(BJ)": 0.3}, {"member": "Fe", "note": "[Fe(NO₃)(H₂O)₅]⁺ + NO₃⁻ ⇌ [Fe(NO₃)₂(H₂O)₃] + 2 H₂O.", "ωB97M-V": 2.8, "PBE0-D3(BJ)": 2.1, "r²SCAN-D4": 4.3, "LC-ωPBE-D3(BJ)": 2.7}, {"member": "Co", "note": "[Co(NO₃)(H₂O)₅]⁺ + NO₃⁻ ⇌ [Co(NO₃)₂(H₂O)₃] + 2 H₂O.", "ωB97M-V": 1.0, "PBE0-D3(BJ)": 0.0, "r²SCAN-D4": 1.9, "LC-ωPBE-D3(BJ)": 0.6}, {"member": "Ni", "note": "[Ni(NO₃)(H₂O)₅]⁺ + NO₃⁻ ⇌ [Ni(NO₃)₂(H₂O)₄] + H₂O.", "ωB97M-V": 0.1, "PBE0-D3(BJ)": 0.0, "r²SCAN-D4": 0.9, "LC-ωPBE-D3(BJ)": -0.3}, {"member": "Cu", "note": "[Cu(NO₃)(H₂O)₅]⁺ + NO₃⁻ ⇌ [Cu(NO₃)₂(H₂O)₄] + H₂O.", "ωB97M-V": 1.0, "PBE0-D3(BJ)": 1.0, "r²SCAN-D4": 2.2, "LC-ωPBE-D3(BJ)": 0.6}, {"member": "Zn", "note": "[Zn(NO₃)(H₂O)₅]⁺ + NO₃⁻ ⇌ [Zn(NO₃)₂(H₂O)₄] + H₂O.", "ωB97M-V": 1.1, "PBE0-D3(BJ)": 1.0, "r²SCAN-D4": 1.6, "LC-ωPBE-D3(BJ)": 0.6, "CCSD(T)": 1.5}, {"member": "Ru", "note": "[Ru(NO₃)(H₂O)₅]⁺ + NO₃⁻ ⇌ [Ru(NO₃)₂(H₂O)₄] + H₂O.", "ωB97M-V": 1.2, "PBE0-D3(BJ)": 2.6, "r²SCAN-D4": 5.1, "LC-ωPBE-D3(BJ)": 0.8, "CCSD(T)": 2.3}, {"member": "Pd", "note": "[Pd(NO₃)(H₂O)₃]⁺ + NO₃⁻ ⇌ [Pd(NO₃)₂(H₂O)₂] + H₂O.", "ωB97M-V": 1.8, "PBE0-D3(BJ)": 2.7, "r²SCAN-D4": 4.3, "LC-ωPBE-D3(BJ)": 1.5, "CCSD(T)": 2.6}, {"member": "Cd", "note": "[Cd(NO₃)(H₂O)₅]⁺ + NO₃⁻ ⇌ [Cd(NO₃)₂(H₂O)₄] + H₂O.", "ωB97M-V": 0.8, "PBE0-D3(BJ)": 0.9, "r²SCAN-D4": 1.4, "LC-ωPBE-D3(BJ)": 0.5, "CCSD(T)": 1.3}, {"member": "Sn", "note": "[Sn(NO₃)(H₂O)₃]⁺ + NO₃⁻ ⇌ [Sn(NO₃)₂(H₂O)₂] + H₂O.", "ωB97M-V": 1.7, "PBE0-D3(BJ)": 1.2, "r²SCAN-D4": 2.3, "LC-ωPBE-D3(BJ)": 0.9, "CCSD(T)": 2.3}, {"member": "Pt", "note": "[Pt(NO₃)(H₂O)₃]⁺ + NO₃⁻ ⇌ [Pt(NO₃)₂(H₂O)₂] + H₂O.", "ωB97M-V": 2.7, "PBE0-D3(BJ)": 3.4, "r²SCAN-D4": 5.2, "LC-ωPBE-D3(BJ)": 2.3, "CCSD(T)": 3.8}, {"member": "Hg", "note": "[Hg(NO₃)(H₂O)₅]⁺ + NO₃⁻ ⇌ [Hg(NO₃)₂(H₂O)₄] + H₂O.", "ωB97M-V": 1.1, "PBE0-D3(BJ)": 0.7, "r²SCAN-D4": 1.8, "LC-ωPBE-D3(BJ)": 0.0, "CCSD(T)": 1.7}, {"member": "Pb", "note": "[Pb(NO₃)(H₂O)₄]⁺ + NO₃⁻ ⇌ [Pb(NO₃)₂(H₂O)₂] + 2 H₂O. Its record lists a doubt.", "ωB97M-V": 4.8, "PBE0-D3(BJ)": 3.9, "r²SCAN-D4": 4.7, "LC-ωPBE-D3(BJ)": 5.0, "CCSD(T)": 6.3}], "agreement": {"margin": 0.5, "all methods": {"on_each_member's_sign": {"agree": 8, "disagree": 0, "too_close_to_tell": 5}, "on_each_pair's_order": {"agree": 35, "disagree": 5, "too_close_to_tell": 38}}, "PBE0-D3(BJ) against ωB97M-V": {"on_each_member's_sign": {"agree": 10, "disagree": 0, "too_close_to_tell": 3}, "on_each_pair's_order": {"agree": 42, "disagree": 2, "too_close_to_tell": 34}, "mean_difference": -0.138, "mean_absolute_difference_as_percent_of_the_mean_size": 37.2, "mean_absolute_difference_in_changes_between_members_as_percent_of_their_mean_size": 72.0}, "r²SCAN-D4 against ωB97M-V": {"on_each_member's_sign": {"agree": 12, "disagree": 0, "too_close_to_tell": 1}, "on_each_pair's_order": {"agree": 40, "disagree": 2, "too_close_to_tell": 36}, "mean_difference": 1.22, "mean_absolute_difference_as_percent_of_the_mean_size": 74.9, "mean_absolute_difference_in_changes_between_members_as_percent_of_their_mean_size": 96.3}, "LC-ωPBE-D3(BJ) against ωB97M-V": {"on_each_member's_sign": {"agree": 9, "disagree": 0, "too_close_to_tell": 4}, "on_each_pair's_order": {"agree": 47, "disagree": 0, "too_close_to_tell": 31}, "mean_difference": -0.462, "mean_absolute_difference_as_percent_of_the_mean_size": 29.8, "mean_absolute_difference_in_changes_between_members_as_percent_of_their_mean_size": 31.5}, "CCSD(T) against ωB97M-V": {"on_each_member's_sign": {"agree": 8, "disagree": 0}, "on_each_pair's_order": {"agree": 19, "disagree": 0, "too_close_to_tell": 9}, "mean_difference": 0.825, "mean_absolute_difference_as_percent_of_the_mean_size": 43.4, "mean_absolute_difference_in_changes_between_members_as_percent_of_their_mean_size": 32.1}}}, {"quantity": "the product's shortest bond from the centre to that ligand, in Å", "methods_and_checks": ["B3LYP-D4 in C-PCM water, with no outer waters. Each species' form was chosen by ωB97M-V, allowing for outer waters, and so needn't be its lowest without them, or in another method."], "members": [{"member": "Mn", "note": "In [Mn(NO₃)₂(H₂O)₄].", "B3LYP-D4": 2.319}, {"member": "Fe", "note": "In [Fe(NO₃)₂(H₂O)₃].", "B3LYP-D4": 2.223}, {"member": "Co", "note": "In [Co(NO₃)₂(H₂O)₃].", "B3LYP-D4": 2.212}, {"member": "Ni", "note": "In [Ni(NO₃)₂(H₂O)₄].", "B3LYP-D4": 2.094}, {"member": "Cu", "note": "In [Cu(NO₃)₂(H₂O)₄].", "B3LYP-D4": 2.055}, {"member": "Zn", "note": "In [Zn(NO₃)₂(H₂O)₄].", "B3LYP-D4": 2.157}, {"member": "Ru", "note": "In [Ru(NO₃)₂(H₂O)₄].", "B3LYP-D4": 2.07}, {"member": "Pd", "note": "In [Pd(NO₃)₂(H₂O)₂].", "B3LYP-D4": 2.027}, {"member": "Cd", "note": "In [Cd(NO₃)₂(H₂O)₄].", "B3LYP-D4": 2.443}, {"member": "Sn", "note": "In [Sn(NO₃)₂(H₂O)₂].", "B3LYP-D4": 2.309}, {"member": "Pt", "note": "In [Pt(NO₃)₂(H₂O)₂].", "B3LYP-D4": 2.028}, {"member": "Hg", "note": "In [Hg(NO₃)₂(H₂O)₄].", "B3LYP-D4": 2.454}, {"member": "Pb", "note": "In [Pb(NO₃)₂(H₂O)₂].", "B3LYP-D4": 2.507}]}]}